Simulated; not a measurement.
{"formula": "ScCoIr2B2", "space_group": "Cmmm", "property": "orbital make-up of the electronic states", "method": {"name": "r²SCAN, with Löwdin's projections of the states", "program": "our DFT code", "known_error": "In our tests on 61 crystals, our DFT code and VASP agreed within 0.05 eV on a centre and 1 point on a share nine times in ten, but another choice of orbitals often changes a share by 10 to 60% of itself, and typically moves a centre by 0.1 eV, or by 0.3 for an early metal's d and 0.7 for a metal's p."}, "notes": ["Our DFT code projects the states on free atoms' orbitals, made orthogonal by Löwdin's method, and our own script averages over energy, so counts and shares are approximate.", "A shell's centre is the mean energy of the middle 80% of its filled states, over all its element's atoms, and its marks are the means around their 10% and 90% points. Its count includes its share of the bonds, so a formally empty shell has one too.", "Energies are from the Fermi level, and states are counted down to −12 eV, or −17 for Sc 3d and B 2p. A shell may have gaps between its marks, so its centre is a mean and needn't be a level. Weight in a distant band can pull a mark far out, and the centre too.", "Densities of states are of both spins, and are converged to about 5%, except beside narrow peaks and in dips. Those at the Fermi level are averaged over about 0.1 eV, so beside a steep edge they take in its tail.", "The rest of the states lies in shells that aren't named, such as most elements' outer s, or in no orbital, as between the atoms. Most metals' empty p shells aren't projected on, so their neighbours' counts and shares take in part of that weight.", "The d shell of Sc is wide enough to take in part of the neighbours' states, so its weight in the filled states and at the Fermi level can be too high.", "These states are calculated without spin–orbit coupling, which would split Ir 5d.", "The remaining notes are on the crystal's structure and ground state.", "r²SCAN puts the magnetic metals Cr, Fe and Co too low in energy beside many of their compounds, so one that has been made can seem unstable, most of all where that element is among its competing phases."], "values": {"filled_shells": {"Sc 3d": {"electrons_per_atom": 1.8, "centre_eV": -2.67, "lower_mark_eV": -6.2, "upper_mark_eV": -0.5}, "Co 3d": {"electrons_per_atom": 7.9, "centre_eV": -2.09, "lower_mark_eV": -5.0, "upper_mark_eV": -0.7}, "Ir 5d": {"electrons_per_atom": 7.8, "centre_eV": -4.0, "lower_mark_eV": -7.2, "upper_mark_eV": -1.4}, "B 2p": {"electrons_per_atom": 2.6, "centre_eV": -5.0, "lower_mark_eV": -8.0, "upper_mark_eV": -1.8}}, "states_at_the_fermi_level_per_eV_per_atom": 0.24, "mean_states_per_eV_per_atom_in_ranges_from_the_fermi_level": {"−1.5 to 0 eV": 0.7, "−0.3 to 0 eV": 0.3, "0 to 0.3 eV": 0.24, "0 to 1.5 eV": 0.47}, "shares_at_the_fermi_level_percent": {"Co 3d": 35, "Ir 5d": 23, "Sc 3d": 15, "B 2p": 14, "the rest": 13}, "states_at_the_fermi_level_per_eV_per_atom_of_its_element": {"Sc 3d": 0.21, "Co 3d": 0.5, "Ir 5d": 0.16, "B 2p": 0.1}}, "structure": {"cell": {"a": 5.405, "b": 8.847, "c": 2.973}, "sites": [["Sc", "2a", 0, 0, 0], ["Co", "2c", 0.5, 0, 0.5], ["Ir", "4f", 0.25, 0.25, 0.5], ["B", "4i", 0, 0.3491, 0]], "relaxed_in": "r²SCAN", "starting_structure": "a calculated one, made by putting other elements into a structure from the Materials Project or the Crystallography Open Database and relaxing it with the learned potential PET-OMat"}, "ground_state": {"method": "r²SCAN", "program": "our DFT code", "energy_above_hull_meV_per_atom": 49, "magnetic_order": "none"}, "notes_on_the_results": {"notes": ["Within 1.5 eV of the Fermi level the density of states, per eV and atom and averaged over about 0.1 eV, is highest (1.16) at −1.10 eV. It stays above half of that from −2.73 to −0.68 eV, which reaches beyond those 1.5 eV. Within 1.5 eV of the Fermi level it is lowest (0.22) at +0.10 eV."]}, "run_times": {"this_property": ["Our DFT code, r²SCAN single point with density of states (6 atoms, 768 k-points, 4,312-point k-mesh for the density of states): 13 s on 16 vCPUs (AMD EPYC)."]}}